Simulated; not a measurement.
{"formula": "K3Mn2Br5Cl2", "space_group": "I4/mmm", "property": "Bader charges", "method": {"name": "r²SCAN+U+rVV10 (U = 1.7 eV on Mn), with Bader's analysis of the density", "program": "our DFT code", "known_error": "In our tests on over 100 crystals, our DFT code's and VASP's mean charges of an element differed by 0.01 e in the median, and by about 0.3 e at most, in perchlorates, where our DFT code's match a calculation with all the electrons."}, "notes": ["A Bader charge is not an oxidation state: in a salt it's usually smaller, and in an alloy it also counts how the atoms share the space.", "Our own script averages the atoms' charges, and gives any maximum of the density on a bond between two like atoms of a non-metal or metalloid to those atoms.", "The remaining notes are on the crystal's structure and ground state.", "In our tests on five chlorides and bromides, the gap in r²SCAN with a U was up to 1.5 eV too narrow.", "r²SCAN+U+rVV10 can choose the wrong magnetic order, or give one to a crystal that really has none."], "caution": "The crystal's structure or ground state is in some doubt; see the notes after the results.", "structure": {"cell": {"a": 5.301, "c": 25.763}, "sites": [["K", "2a", 0, 0, 0], ["K", "4e", 0, 0, 0.1823], ["Mn", "4e", 0, 0, 0.3946], ["Br", "2b", 0, 0, 0.5], ["Br", "8g", 0, 0.5, 0.0994], ["Cl", "4e", 0, 0, 0.2999]], "relaxed_in": "r²SCAN+U+rVV10 (U = 1.7 eV on Mn)", "starting_structure": "a calculated one from the Alexandria database"}, "values": {"mean_charges_e": {"K": 0.88, "Mn": 1.38, "Br": -0.76, "Cl": -0.81}, "mean_basin_volumes_Å3": {"K": 23.3, "Mn": 11.6, "Br": 36.0, "Cl": 39.2}}, "ground_state": {"method": "r²SCAN+U+rVV10", "program": "our DFT code", "energy_above_hull_meV_per_atom": 58, "magnetic_order": "antiferromagnetic"}, "notes_on_the_results": {"notes": ["The basins leave out 3% of the cell, where the density is under 0.001 electrons per bohr³.", "The remaining notes are on the crystal's structure and ground state.", "In rougher runs, whose k-points may differ, another magnetic order lies only 1.7 meV per Mn above the one that is given, and has a gap in r²SCAN+U+rVV10 that is about 0.4 eV narrower."]}, "run_times": {"this_property": ["Our DFT code, r²SCAN+U+rVV10 single point with Bader charges (24 atoms, 75 k-points, spin-polarised): 67 s on 16 vCPUs (Intel Xeon)."]}}